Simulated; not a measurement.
{"material": "amorphous SiO₂/largely crystalline HfO₂ with an oxide layer of 50% Al and 50% Ca", "family": "dipole layers between amorphous silica and largely crystalline hafnia", "design": {"dopant": "Ca", "codopant": "Al", "share": 50}, "added_cations_1e14_per_cm2": {"Al": 3.63, "Ca": 3.63}, "method": "Learned potentials made this structure. NEP89 quenched the two films, and PET-MAD relaxed them, and then, with every mass set to 25 u, melted the middle of the stack at 5000 K, held it at 3200 K for 4.5 ps, cooled it to 1400 K in 9 ps and then to 100 K, and relaxed it. r²SCAN at 500 eV (PAW, Γ point, dipole correction) then relaxed it for up to 12 steps, towards 0.12 eV/Å. Atoms tagged 0 stayed where the potentials put them, and those tagged 2 moved as one body. The undoped stacks' and crystalline oxides' values were calculated beforehand in the DFT code, with the same PAW files. A threshold shift is the vacuum step of a blank, which is the same stack with a layer of HfO₂, less this stack's.", "check_against_measurements": "This method missed its check: for six elements, differences between mean shifts were 0.32 V off, where 0.25 was allowed and predicting no change gives 0.44. That supports a large change's direction, and not its size. The other quantities are unchecked. Measured with Al alone, in other stacks: +40 mV for each 10¹⁴/cm² (Suarez-Segovia et al., IEEE Electron Device Letters), and +0.12 V for 0.56 nm of its oxide (Zheng et al., IEEE Transactions on Electron Devices, 2022). No measured shift was compared for Ca.", "limits": "There is no silicon channel, gate metal or fixed charge, and the layer was put at the interface by hand. The potentials have no explicit long-range electrostatics. PET-MAD's energies favour large dipoles more than r²SCAN's do, so it probably exaggerates differences between layers. The slab's free faces can set its gap. The melt's height is fixed by an assumed volume for each oxide, which the added thickness mostly repeats.", "note": "This is one small glass. Its step scatters from glass to glass by 0.6 to 1.2 V, depending on the layer, so only the mean of many is a prediction. A state's shares are as the DFT code divides it among the atoms, and another division would give other shares.", "zero_of_the_shifts": "The blank only adds HfO₂ to HfO₂, which should shift nothing, yet its vacuum step lies 0.26 ± 0.05 V from that of the stack with no layer, for an unknown cause. So the zero of these shifts is unsure by about that much, and those from the blank were mostly more negative than the measured ones.", "threshold_shift_of_all_cells_V": {"mean": -0.407, "standard_error": 0.08, "cells": 128, "mean_from_the_stack_with_no_layer": -0.143}, "r2SCAN": {"vacuum_step_hafnia_less_silica_eV": -3.284, "slab_gap_eV": 2.854, "highest_filled_state_shares": {"Si": 0.04, "O": 0.95, "Hf": 0.0, "Al": 0.0, "Ca": 0.01}, "lowest_empty_state_shares": {"Si": 0.0, "O": 0.4, "Hf": 0.6, "Al": 0.0, "Ca": 0.0}, "threshold_shift_V": 1.263, "largest_force_left_eV_per_angstrom": 0.096, "dopants": {"Al": {"effective_coordination_number": 3.76, "oxygen_bond_angstrom": 1.756, "share_of_its_oxygens_on_Si": 0.43, "share_of_its_oxygens_on_Hf": 0.43}, "Ca": {"effective_coordination_number": 4.88, "oxygen_bond_angstrom": 2.325, "share_of_its_oxygens_on_Si": 0.81, "share_of_its_oxygens_on_Hf": 0.31}}, "Si_O_Si_bridges": 42, "oxygens_on_one_Si": 13, "O_O_bonds": 0}, "structure_from_the_learned_potentials": {"cell_angstrom": [10.5, 10.5, 29.0], "elements": "Si O Si O Si O Si Si O O O Si O Si O O O Si O O O O Si O Si O O O O Si O O O O O O Si Si Si Si Si O O O O O Si O O O O O O O O O Si O O O Si Si O O O Si O Si O O Si Si O O Hf Hf O O Hf O Hf O O O O Hf Hf O Hf O Hf O O Hf O O O O O Hf O Hf O O O O Hf O O O O Hf O O Hf O O Hf Hf O O Hf O Hf Hf O Hf O O O Hf O O O Hf O O O O O O Hf Hf O O Al O O O Al Ca Ca O O Ca Al Al O Ca O O O", "tags": "010100001111110111111101100110010010111010000111100000100001010011010010121221122121122112221112211121211111221211112211122212121221221222121222111111111111111111", "positions_angstrom": [[3.743, 9.258, 7.498], [4.953, 3.028, 11.482], [0.996, 9.025, 6.657], [4.02, 0.073, 12.59], [5.669, 6.847, 7.664], [3.729, 0.395, 7.712], [1.188, 6.043, 6.337], [9.689, 3.949, 6.106], [1.451, 0.71, 12.685], [1.165, 6.544, 18.102], [8.813, 4.288, 12.561], [8.743, 1.196, 9.557], [0.211, 8.282, 10.549], [1.899, 5.388, 10.694], [6.398, 7.084, 9.09], [9.573, 8.977, 12.715], [0.371, 0.639, 15.257], [7.572, 5.408, 12.536], [0.439, 4.773, 10.142], [9.017, 10.438, 10.511], [6.268, 4.658, 13.097], [1.776, 5.534, 12.294], [3.985, 4.706, 6.459], [9.833, 2.098, 13.192], [2.755, 0.391, 11.69], [5.349, 4.508, 5.533], [6.988, 3.467, 7.367], [8.913, 2.45, 10.604], [2.946, 1.635, 10.62], [10.188, 5.199, 8.772], [9.614, 4.097, 7.733], [2.391, 6.515, 15.482], [8.946, 6.193, 9.056], [3.477, 3.138, 6.697], [2.136, 6.92, 10.193], [4.702, 2.614, 8.779], [5.857, 3.116, 12.801], [9.378, 8.981, 11.104], [3.902, 2.899, 10.235], [4.295, 1.884, 7.394], [8.703, 2.672, 12.192], [2.595, 9.152, 6.349], [4.532, 5.652, 7.709], [8.241, 4.316, 5.401], [0.747, 9.041, 8.268], [3.035, 4.288, 10.187], [0.763, 6.699, 15.634], [8.092, 8.09, 10.715], [0.059, 6.941, 14.18], [8.18, 1.117, 6.362], [0.695, 7.567, 5.99], [9.844, 1.242, 8.372], [0.072, 10.287, 6.169], [0.232, 5.026, 5.52], [2.197, 9.564, 10.9], [2.716, 5.594, 5.934], [6.854, 4.629, 6.215], [5.634, 1.477, 6.582], [7.288, 1.22, 8.773], [7.206, 2.217, 12.586], [9.772, 1.103, 6.72], [0.716, 1.5, 13.882], [5.046, 8.304, 7.162], [3.22, 8.6, 8.891], [7.285, 5.628, 10.978], [7.714, 6.757, 9.922], [6.85, 6.189, 6.725], [1.709, 8.497, 9.634], [0.929, 5.877, 7.948], [10.278, 2.436, 5.922], [3.838, 6.56, 16.21], [7.044, 1.832, 7.277], [4.747, 7.885, 16.049], [2.948, 3.046, 21.587], [5.146, 1.223, 18.137], [1.7, 6.538, 23.173], [5.803, 4.792, 23.597], [6.756, 4.578, 19.525], [2.655, 10.041, 19.493], [0.553, 4.788, 23.599], [1.7, 3.04, 23.173], [6.331, 3.025, 17.296], [8.198, 3.039, 21.587], [4.776, 1.165, 16.157], [9.252, 3.003, 17.92], [9.611, 8.288, 22.069], [6.95, 3.04, 23.174], [4.019, 1.276, 19.917], [2.592, 3.032, 19.491], [0.555, 8.288, 23.593], [4.362, 8.292, 22.069], [5.477, 10.042, 21.783], [4.053, 4.827, 19.834], [5.256, 4.679, 18.08], [1.244, 3.017, 17.826], [0.555, 1.29, 23.596], [8.197, 6.543, 21.586], [9.338, 1.246, 19.872], [0.182, 5.257, 16.115], [5.291, 8.261, 18.162], [2.996, 4.793, 23.545], [7.782, 6.445, 19.468], [0.226, 6.536, 21.783], [7.575, 1.073, 15.627], [9.182, 6.593, 18.092], [4.069, 8.213, 19.906], [7.885, 10.012, 19.461], [9.295, 8.451, 19.939], [0.228, 3.04, 21.783], [2.946, 10.039, 21.585], [4.034, 9.972, 18.059], [9.612, 4.788, 22.07], [1.484, 4.732, 19.706], [3.924, 2.979, 17.99], [0.058, 1.352, 18.177], [1.474, 1.256, 19.645], [8.247, 1.294, 23.545], [1.698, 10.038, 23.17], [0.016, 8.222, 18.331], [6.778, 8.303, 19.651], [6.597, 9.867, 17.642], [9.612, 1.291, 22.069], [5.804, 1.29, 23.598], [6.948, 6.541, 23.172], [7.976, 2.988, 19.45], [2.997, 8.29, 23.544], [2.592, 6.518, 19.553], [2.996, 1.292, 23.538], [6.314, 6.461, 17.993], [8.244, 4.791, 23.542], [4.362, 4.791, 22.07], [9.272, 4.743, 19.899], [8.247, 8.291, 23.545], [8.196, 10.042, 21.588], [0.031, 4.779, 18.159], [5.476, 3.041, 21.784], [2.947, 6.541, 21.586], [5.805, 8.293, 23.596], [5.289, 2.687, 14.26], [0.224, 10.039, 21.783], [6.78, 1.297, 19.433], [4.364, 1.29, 22.067], [6.95, 10.04, 23.174], [5.476, 6.542, 21.782], [1.557, 2.799, 14.357], [6.23, 2.105, 15.662], [0.389, 8.167, 16.294], [8.282, 8.744, 15.338], [7.957, 6.662, 13.396], [7.944, 10.064, 16.345], [4.423, 9.854, 14.598], [3.342, 3.063, 15.594], [1.268, 10.106, 17.684], [3.754, 6.616, 17.891], [1.524, 8.018, 12.627], [8.969, 7.927, 13.992], [1.231, 9.72, 15.841], [4.49, 5.07, 16.121], [0.347, 4.574, 13.626], [2.359, 9.204, 14.693], [9.16, 10.12, 17.78], [1.51, 8.367, 19.725]]}, "structure_after_r2SCAN": {"cell_angstrom": [10.5, 10.5, 29.0], "elements": "Si O Si O Si O Si Si O O O Si O Si O O O Si O O O O Si O Si O O O O Si O O O O O O Si Si Si Si Si O O O O O Si O O O O O O O O O Si O O O Si Si O O O Si O Si O O Si Si O O Hf Hf O O Hf O Hf O O O O Hf Hf O Hf O Hf O O Hf O O O O O Hf O Hf O O O O Hf O O O O Hf O O Hf O O Hf Hf O O Hf O Hf Hf O Hf O O O Hf O O O Hf O O O O O O Hf Hf O O Al O O O Al Ca Ca O O Ca Al Al O Ca O O O", "tags": "010100001111110111111101100110010010111010000111100000100001010011010010121221122121122112221112211121211111221211112211122212121221221222121222111111111111111111", "positions_angstrom": [[3.743, 9.258, 7.498], [4.761, 2.96, 11.465], [0.996, 9.025, 6.657], [3.869, 0.211, 12.597], [5.669, 6.847, 7.664], [3.729, 0.395, 7.712], [1.188, 6.043, 6.337], [9.689, 3.949, 6.106], [1.257, 0.634, 12.56], [0.851, 6.239, 17.796], [8.671, 4.158, 12.541], [8.734, 1.153, 9.531], [0.177, 8.256, 10.506], [1.923, 5.359, 10.618], [6.398, 7.084, 9.09], [9.535, 8.933, 12.691], [0.227, 0.462, 15.172], [7.439, 5.279, 12.429], [0.414, 4.778, 10.165], [8.944, 10.366, 10.465], [6.124, 4.556, 12.992], [1.897, 5.44, 12.225], [3.985, 4.706, 6.459], [9.612, 1.921, 13.175], [2.621, 0.39, 11.628], [5.349, 4.508, 5.533], [6.988, 3.467, 7.367], [8.923, 2.397, 10.577], [2.796, 1.616, 10.53], [10.188, 5.199, 8.772], [9.614, 4.097, 7.733], [2.155, 6.207, 15.215], [8.946, 6.193, 9.056], [3.477, 3.138, 6.697], [2.111, 6.908, 10.177], [4.702, 2.614, 8.779], [5.735, 3.011, 12.71], [9.34, 8.928, 11.073], [3.803, 2.852, 10.16], [4.295, 1.884, 7.394], [8.567, 2.558, 12.131], [2.595, 9.152, 6.349], [4.532, 5.652, 7.709], [8.241, 4.316, 5.401], [0.747, 9.041, 8.268], [2.988, 4.256, 10.035], [0.53, 6.417, 15.365], [8.069, 7.978, 10.783], [-0.115, 6.691, 13.896], [8.18, 1.117, 6.362], [0.695, 7.567, 5.99], [9.844, 1.242, 8.372], [0.072, 10.287, 6.169], [0.232, 5.026, 5.52], [2.184, 9.511, 10.884], [2.716, 5.594, 5.934], [6.854, 4.629, 6.215], [5.634, 1.477, 6.582], [7.288, 1.22, 8.773], [7.057, 2.104, 12.423], [9.772, 1.103, 6.72], [0.519, 1.352, 13.791], [5.046, 8.304, 7.162], [3.22, 8.6, 8.891], [7.239, 5.469, 10.857], [7.692, 6.692, 9.911], [6.85, 6.189, 6.725], [1.696, 8.484, 9.598], [0.929, 5.877, 7.948], [10.278, 2.436, 5.922], [3.605, 6.242, 15.928], [7.044, 1.832, 7.277], [4.514, 7.567, 15.783], [2.541, 2.714, 21.283], [4.84, 0.892, 17.901], [1.292, 6.206, 22.87], [5.395, 4.461, 23.293], [6.414, 4.288, 19.308], [2.303, 9.719, 19.18], [0.146, 4.457, 23.296], [1.293, 2.708, 22.87], [6.132, 2.716, 17.195], [7.79, 2.708, 21.284], [4.649, 0.869, 15.909], [8.947, 2.701, 17.607], [9.204, 7.956, 21.765], [6.542, 2.709, 22.87], [3.644, 0.949, 19.63], [2.246, 2.713, 19.17], [0.148, 7.957, 23.29], [3.955, 7.96, 21.765], [5.07, 9.71, 21.48], [3.692, 4.509, 19.549], [4.948, 4.377, 17.863], [0.942, 2.707, 17.524], [0.148, 0.959, 23.292], [7.789, 6.212, 21.283], [8.98, 0.944, 19.556], [-0.1, 4.996, 15.825], [4.979, 7.949, 17.887], [2.589, 4.462, 23.242], [7.472, 6.144, 19.168], [-0.182, 6.205, 21.48], [7.478, 0.854, 15.51], [8.866, 6.276, 17.779], [3.7, 7.893, 19.608], [7.562, 9.693, 19.177], [8.922, 8.075, 19.647], [-0.18, 2.709, 21.479], [2.539, 9.708, 21.282], [3.732, 9.659, 17.77], [9.205, 4.457, 21.766], [1.139, 4.418, 19.39], [3.64, 2.653, 17.701], [-0.25, 1.05, 17.843], [1.119, 0.949, 19.346], [7.84, 0.962, 23.241], [1.291, 9.707, 22.867], [-0.322, 7.9, 18.04], [6.42, 8.001, 19.381], [6.317, 9.557, 17.366], [9.205, 0.959, 21.766], [5.397, 0.959, 23.295], [6.541, 6.21, 22.868], [7.615, 2.674, 19.095], [2.59, 7.959, 23.24], [2.245, 6.212, 19.242], [2.589, 0.961, 23.235], [6.007, 6.146, 17.732], [7.836, 4.46, 23.238], [3.955, 4.46, 21.766], [8.921, 4.423, 19.585], [7.84, 7.959, 23.242], [7.789, 9.71, 21.284], [-0.288, 4.457, 17.831], [5.069, 2.709, 21.481], [2.54, 6.209, 21.283], [5.398, 7.962, 23.292], [5.244, 2.562, 14.182], [-0.184, 9.708, 21.48], [6.429, 0.95, 19.211], [3.957, 0.959, 21.764], [6.543, 9.709, 22.871], [5.068, 6.211, 21.478], [1.361, 2.652, 14.231], [6.114, 1.848, 15.523], [0.171, 7.892, 16.018], [8.079, 8.48, 15.153], [7.756, 6.57, 13.245], [7.699, 9.782, 16.124], [4.272, 9.577, 14.382], [3.229, 2.746, 15.286], [1.0, 9.79, 17.438], [3.455, 6.308, 17.604], [1.462, 7.846, 12.487], [8.845, 7.763, 13.797], [1.025, 9.452, 15.613], [4.27, 4.761, 15.878], [0.32, 4.396, 13.29], [2.186, 8.975, 14.49], [8.894, 9.767, 17.543], [1.144, 8.049, 19.445]]}, "run_times": ["melt and quench of 2 cells with the learned potential PET-MAD, 64 runs (162 atoms): 1,917 to 4,628 s each on 4 vCPUs (AMD EPYC, Intel Xeon).", "r²SCAN relaxation, 128 runs (162 atoms): 103 to 1,247 s each on 16 vCPUs (AMD EPYC, Intel Xeon).", "HSE06 single point, 4 runs (162 atoms): 404 to 486 s each on 16 vCPUs (AMD EPYC)."]}